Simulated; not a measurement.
{"formula": "RbUMoO6", "space_group": "Imma", "property": "effective masses", "method": {"name": "r²SCAN+U without spin–orbit coupling or phonons, as the bare bands' conductivity masses, averaged over each edge's carriers at 300 K", "program": "The DFT code and BoltzTraP2 26.3.1", "known_error": "Our tests don't cover masses that fail their checks, or that are from a gap under 0.1 eV."}, "notes": ["Carrier masses, by BoltzTraP2 on the DFT code's bands in r²SCAN+U without spin–orbit coupling, whose gap is 0.09 eV. They are averaged over the carriers in all of a band edge's valleys at 300 K, with one relaxation time. Below, k is in the reciprocal axes of the conventional cell. The figures in these notes are only a guide, and aren't given as values.", "These masses can depend strongly on the U, and with the same U two codes differed by a quarter in one of our tests. Real carriers in such a crystal may hop as small polarons, which are left out.", "In reality an actinide's 5f bands are much changed by spin–orbit coupling and by correlation, which are left out, so the figures for any edge that is made of them are only a rough guide.", "The remaining notes are on the crystal's structure and ground state.", "The ground state's two gaps alone don't show whether spin–orbit coupling has inverted the bands.", "The gap in r²SCAN+U may be too narrow, but a U on Mo or W can also open a gap in a crystal that is really a metal.", "r²SCAN+U can choose the wrong magnetic order, or give one to a crystal that really has none.", "A U can give moments to a compound with one d electron that really has none, as it does the metal SrVO₃, and VO₂, whose ions really pair."], "caution": "Some of these results are doubtful; see the notes after them.", "values": {"electron_mass_mₑ": null, "hole_mass_mₑ": null}, "structure": {"cell": {"a": 7.291, "b": 7.845, "c": 10.712}, "sites": [["Rb", "4e", 0, 0.25, 0.6215], ["U", "4a", 0, 0, 0], ["Mo", "4c", 0.25, 0.25, 0.25], ["O", "4e", 0, 0.25, 0.3005], ["O", "4e", 0, 0.25, 0.9239], ["O", "16j", 0.2002, 0.0692, 0.1258]], "relaxed_in": "r²SCAN+U (U = 1 eV on uranium and 2.7 eV on Mo)", "starting_structure": "a calculated one from the Alexandria database"}, "ground_state": {"method": "r²SCAN+U", "program": "dft", "energy_above_hull_meV_per_atom": 105, "magnetic_order": "ferromagnetic", "kind_of_order_is_decided_in_this_method": false}, "notes_on_the_results": {"notes": ["Electrons, whose edge lies at the zone-boundary point k = (0, 0, 1): 0.48 mₑ along a, 0.95 along c and 1.87 along b, with a harmonic mean of 0.82. Their density-of-states mass, that of one band with both spins which would hold as many carriers as all their valleys do, is 0.59 mₑ. At the edge's own wavevector, the next band of its spin lies 0.15 eV higher. Among the states within 0.1 eV of the edge, that vertical distance falls to about 0.12 eV. The other spin's edge lies about 0.55 eV higher.", "Holes, whose edge lies at a point near k = (0.51, 0, 0): 1.06 mₑ along b, 6.14 along a and 17.5 along c, with a harmonic mean of 2.58. Their density-of-states mass, that of one band with both spins which would hold as many carriers as all their valleys do, is 3.27 mₑ. At the edge's own wavevector, the next band of its spin lies 0.24 eV lower. Among the states within 0.1 eV of the edge, that vertical distance falls to zero. The other spin's edge lies about 1.40 eV lower.", "With a gap under 0.1 eV the masses are unsure, since a slight error in the levels could close it, or change a light mass greatly.", "The remaining notes are on the crystal's structure and ground state.", "The magnetic order is undecided, since the lowest states are too close to rank with confidence.", "The gap depends on the order: in r²SCAN+U and on the same k-points, another state, with opposed spins and no net moment, has a gap of 0.32 eV."]}, "run_times": {"this_property": ["r²SCAN+U single point with band energies, 7 runs (18 atoms, 320 k-points, spin-polarised): from 54 s (bands at 6 k-points) to 3.2 min (bands at 320 k-points) on 16 vCPUs (Intel Xeon), summing to 13 min.", "BoltzTraP2, band interpolation and Boltzmann transport (18 atoms, 4 bands, 505 irreducible k-points): 13 s on 4 vCPUs (AMD EPYC).", "Together these used 3.4 vCPU-hours."]}}